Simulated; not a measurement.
{"formula": "BaSr3Te4", "space_group": "Pm-3m", "property": "electric field gradients and quadrupole couplings", "method": {"name": "r²SCAN+rVV10", "program": "dft", "known_error": "In our tests on 74 crystals, 83 quadrupole couplings of various elements lay typically 10% from the measured ones, and within 25% four times in five, though small ones can be far off."}, "notes": ["The gradients are for atoms at rest. Vzz is the tensor's principal value of largest size. A coupling is the size of eQVzz/h, for the isotope's tabulated quadrupole moment Q (Stone, IAEA, INDC(NDS)-0833, 2021). A site's number counts its element's sites in the structure's order.", "Spin–orbit coupling is left out, which can move the gradients at and beside Te. In our tests it moved some heavy elements' by next to nothing, and Bi's in Bi₂Se₃ by over half.", "The remaining notes are on the crystal's structure and ground state.", "The gap in r²SCAN+rVV10 is typically 20 to 30% too narrow, by our tests.", "With spin–orbit coupling a gap in r²SCAN+rVV10 is usually too narrow, so it needn't be nearer the real one than the gap without."], "structure": {"cell": {"a": 6.766}, "sites": [["Ba", "1a", 0, 0, 0], ["Sr", "3c", 0, 0.5, 0.5], ["Te", "1b", 0.5, 0.5, 0.5], ["Te", "3d", 0.5, 0, 0]], "relaxed_in": "r²SCAN+rVV10", "starting_structure": "a calculated one from the Alexandria database"}, "values": {"sites": {"Ba": {"Vzz_1e21_V_per_m2": 0.0}, "Sr": {"Vzz_1e21_V_per_m2": 0.072, "asymmetry": 0.0, "Vzz_axis": "along ⟨100⟩ (towards a neighbouring Te)", "isotope": "87Sr", "quadrupole_coupling_size_MHz": 0.531, "highest_NQR_line_MHz": 0.089}, "Te1": {"Vzz_1e21_V_per_m2": 0.0}, "Te2": {"Vzz_1e21_V_per_m2": -8.21, "asymmetry": 0.0}}}, "ground_state": {"method": "r²SCAN+rVV10", "program": "dft", "energy_above_hull_meV_per_atom": 20, "magnetic_order": "none"}, "notes_on_the_results": {"notes": ["Among the atoms of Sr, Vzz lies along 3 different directions."]}, "run_times": {"this_property": ["r²SCAN+rVV10 single point with electric field gradients (8 atoms, 128 k-points): 12 s on 4 vCPUs (AMD EPYC)."]}}